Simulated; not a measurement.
{"formula": "Cs2Ca2InCl7", "space_group": "I4/mmm", "property": "relaxed structure and formation energy", "method": {"name": "r²SCAN+rVV10", "program": "dft"}, "notes": ["A learned potential took the relaxation's first steps, and DFT finished it. No distortion of lower symmetry was looked for, except any that an order of spins or orbitals brings, so the crystal may be unstable against one.", "The hull is built from a list of measured and predicted phases of these elements, in the same method. Most of those were relaxed by a learned potential and then loosely by DFT, which in a few left the potential's cell as it was.", "A label such as Cl1 counts that element's sites, in the structure's order.", "The formation energy is relative to bcc Cs, fcc Ca, fcc In and Cl₂ molecules.", "Our list of phases has no other structure of this formula, so none was compared.", "The gap of a halide in r²SCAN+rVV10 is typically 25 to 35% too narrow, by our tests."], "structure": {"cell": {"a": 5.318, "c": 27.539}, "sites": [["Cs", "4e", 0, 0, 0.1815], ["Ca", "4e", 0, 0, 0.403], ["In", "2a", 0, 0, 0], ["Cl", "2b", 0, 0, 0.5], ["Cl", "4e", 0, 0, 0.3053], ["Cl", "8g", 0, 0.5, 0.0919]], "relaxed_in": "r²SCAN+rVV10", "before_relaxation": {"source": "a calculated one from the Alexandria database", "space_group": "I4/mmm", "cell": {"a": 5.418, "c": 28.054}, "sites": [["Cs", "4e", 0, 0, 0.1829], ["Ca", "4e", 0, 0, 0.4029], ["In", "2a", 0, 0, 0], ["Cl", "2b", 0, 0, 0.5], ["Cl", "4e", 0, 0, 0.3067], ["Cl", "8g", 0, 0.5, 0.0916]]}}, "values": {"formation_energy_eV_per_atom": -2.353, "energy_above_hull_meV_per_atom": 58, "cohesive_energy_eV_per_atom": 3.84, "band_gap_eV": 4.64, "gap_is_direct": false, "least_direct_gap_eV": 4.71, "density_g_per_cm3": 3.02, "volume_Å3_per_atom": 32.45, "magnetic_order": "none", "dimensions_of_bonding": 3, "is_polar": false, "nearest_neighbours_Å": {"Ca–Cl": 2.66, "Cs–Cl": 3.41, "In–Cl": 3.67}, "neighbours": {"Cs": "9 Cl (1 at 3.41, 4 at 3.63 and 4 at 3.78 Å)", "Ca": "6 Cl (4 at 2.66, 1 at 2.67 and 1 at 2.69 Å) [CaCl₆ octahedron, angles 87 to 93°]", "In": "12 Cl (8 at 3.67 and 4 at 3.76 Å) [InCl₁₂ cuboctahedron]", "Cl1": "2 Ca at 2.67 Å (180° apart) and 4 In at 3.76 Å", "Cl2": "1 Ca at 2.69 Å and 5 Cs (1 at 3.41 and 4 at 3.78 Å)", "Cl3": "2 Ca at 2.66 Å (174° apart), 2 Cs at 3.63 Å and 2 In at 3.67 Å"}, "lowest_mixture_of_other_formulas": [{"formula": "CsCaCl3", "space_group": "Pm-3m", "share_of_atoms": 0.833, "formation_energy_eV_per_atom": -2.691, "structure_is_from": "the Materials Project"}, {"formula": "In7Cl9", "space_group": "Pa-3", "share_of_atoms": 0.148, "formation_energy_eV_per_atom": -1.137, "structure_is_from": "the Materials Project"}, {"formula": "In", "share_of_atoms": 0.018}], "energy_above_that_mixture_meV_per_atom": 58}, "notes_on_the_results": {"notes": ["Through its 6 Cl, Ca shares faces with 4 In, and corners with 5 Ca (Ca–Cl–Ca 174 to 180°). Through its 12 Cl, In shares faces with 8 Ca and 4 In, and corners with 4 In. That count leaves out Cs.", "No moments survive from a start with parallel spins.", "The band gap is indirect, from the zone-boundary point k = (0.5, 0, 0.5) to the zone-boundary point k = (0, 0, 1). The least direct gap lies at the zone-boundary point k = (0.5, 0, 0.5). Here k is in the reciprocal axes of the conventional cell."], "on_the_method": {"known_error": "On compounds with a large volume per atom in our tests, it missed measured formation enthalpies by 0.06 eV per atom and volumes by 1.7% on average. Its competing phases and elements may have used any of our builds. Put on one zero, their energies agreed within 0.13 meV per atom in nine of ten, but about one magnetic run in fifty ended in another state."}}, "run_times": {"relaxation_and_ground_state": ["The learned potential PET-MAD, first guess at the structure, which DFT may not use (12 atoms): 17 s on 4 vCPUs (Intel Xeon).", "r²SCAN+rVV10 single point (12 atoms, 25 k-points, spin-polarised): 8 s on 4 vCPUs (Intel Xeon).", "r²SCAN+rVV10 relaxation (12 atoms, 25 k-points, 6 steps): 20 s on 4 vCPUs (Intel Xeon).", "r²SCAN+rVV10 relaxation (12 atoms, 100 k-points, 2 steps): 5 s on 16 vCPUs (Intel Xeon).", "r²SCAN+rVV10 single point with band energies, 2 runs (12 atoms, 25 k-points): 10 s (bands at 16 k-points) and 14 s (bands at 30 k-points) on 4 vCPUs (Intel Xeon).", "Together these used 5.9 vCPU-minutes."]}}